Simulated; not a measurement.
{"series": "Wet etching of Si(OH)₃–OSi(OH)₃, with 6 further water molecules", "what_changes": "the etchant", "about": "These values are gathered from the members' own records, and the series may have further members that aren't given here. A pair of members is compared in the methods that have both. The methods disagree on it if two put it in opposite orders, each by more than any stated margin, and it's otherwise too close to tell if one is within that margin. Signs are counted likewise. A percentage is null where the mean size is within the margin. Agreement between methods doesn't show that they're right.", "quantities": [{"quantity": "the free-energy barrier at 25 °C, in kJ/mol, as the largest rise from the separate reactants, their complex or an intermediate", "methods_and_checks": ["Each cluster is a free molecule, whose name gives the bond that breaks after a dash, or as atoms 1 and 2 of its SMILES, and one step's rate isn't a film's etch rate. The functionals' values are def2-TZVPD single points by PySCF 2.15.1, in SMD water unless another continuum is named, on B3LYP-D4's structures, which a learned potential proposed, and with B3LYP-D4's vibrations. Any CCSD(T) is Psi4 1.11's DLPNO, with MP2's correction to the basis limit and ωB97M-V's solvation. The separate reactants are the cluster alone, and the etchant with its waters, each at 1 mol/L but for water, which is pure. Every method's barrier is along the path whose top is the lowest found by ωB97M-V, though it may start from a minimum beside that path, and every method's highest free energy is on that same path, which needn't be the lowest by the other methods. These calculations missed their check against measurements. ωB97M-V's barriers are 13 kJ/mol (17%) off on average for molecules in water, and order 49 of 53 clearly different pairs rightly, but its differences are about as far off as the measured ones are large. Against films' etch rates it's 27 kJ/mol (30%) off for Si, Ge and their compounds, and 44 (54%) too low for metals' oxides. It orders only 24 of 35 clear pairs of films rightly, and wrongly makes nitride faster than silica in dilute HF, and Ge slower than Si in H₂O₂.", {"for": ["OH⁻", "H₃O⁺ (hydrolysis)"], "about": "Water's own path also runs in such a bath, so a barrier above water's doesn't mean that this etchant slows the step."}, {"for": ["H₃O⁺ (hydrolysis)"], "about": "H₃O⁺ has to stay beside the bond, and one of its own few waters attacks, so its barrier is probably higher than in a bath. "}], "members": [{"member": "water", "note": "Associative.", "ωB97M-V": 76.7, "PBE0-D3(BJ)": 80.3, "r²SCAN-D4": 73.9, "LC-ωPBE-D3(BJ)": 75.0, "ωB97M-V in C-PCM": 85.8}, {"member": "OH⁻", "note": "Associative.", "ωB97M-V": 58.3, "PBE0-D3(BJ)": 65.8, "r²SCAN-D4": 63.1, "LC-ωPBE-D3(BJ)": 61.1, "ωB97M-V in C-PCM": 60.3}, {"member": "H₃O⁺ (hydrolysis)", "note": "Associative. Its record lists a doubt.", "PBE0-D3(BJ)": 79.1, "r²SCAN-D4": 70.9, "LC-ωPBE-D3(BJ)": 83.6, "ωB97M-V in C-PCM": 83.6}, {"member": "HF", "note": "Associative.", "ωB97M-V": 44.5, "PBE0-D3(BJ)": 42.7, "r²SCAN-D4": 37.4, "LC-ωPBE-D3(BJ)": 50.9, "ωB97M-V in C-PCM": 55.5}, {"member": "F⁻", "note": "Associative.", "ωB97M-V": 53.9, "PBE0-D3(BJ)": 65.7, "r²SCAN-D4": 59.5, "LC-ωPBE-D3(BJ)": 63.9, "ωB97M-V in C-PCM": 61.3}, {"member": "HF₂⁻", "note": "Associative.", "ωB97M-V": 45.0, "PBE0-D3(BJ)": 51.5, "r²SCAN-D4": 46.8, "LC-ωPBE-D3(BJ)": 48.4}, {"member": "H₃PO₄", "note": "Associative.", "ωB97M-V": 68.6, "PBE0-D3(BJ)": 66.0, "r²SCAN-D4": 62.8, "LC-ωPBE-D3(BJ)": 64.7, "ωB97M-V in C-PCM": 72.7}]}, {"quantity": "the path's highest free energy above the separate reactants at 25 °C, in kJ/mol", "methods_and_checks": ["Each cluster is a free molecule, whose name gives the bond that breaks after a dash, or as atoms 1 and 2 of its SMILES, and one step's rate isn't a film's etch rate. The functionals' values are def2-TZVPD single points by PySCF 2.15.1, in SMD water unless another continuum is named, on B3LYP-D4's structures, which a learned potential proposed, and with B3LYP-D4's vibrations. Any CCSD(T) is Psi4 1.11's DLPNO, with MP2's correction to the basis limit and ωB97M-V's solvation. The separate reactants are the cluster alone, and the etchant with its waters, each at 1 mol/L but for water, which is pure. Every method's barrier is along the path whose top is the lowest found by ωB97M-V, though it may start from a minimum beside that path, and every method's highest free energy is on that same path, which needn't be the lowest by the other methods. These calculations missed their check against measurements. ωB97M-V's barriers are 13 kJ/mol (17%) off on average for molecules in water, and order 49 of 53 clearly different pairs rightly, but its differences are about as far off as the measured ones are large. Against films' etch rates it's 27 kJ/mol (30%) off for Si, Ge and their compounds, and 44 (54%) too low for metals' oxides. It orders only 24 of 35 clear pairs of films rightly, and wrongly makes nitride faster than silica in dilute HF, and Ge slower than Si in H₂O₂.", {"for": ["OH⁻", "H₃O⁺ (hydrolysis)"], "about": "Water's own path also runs in such a bath, so a barrier above water's doesn't mean that this etchant slows the step."}, {"for": ["H₃O⁺ (hydrolysis)"], "about": "H₃O⁺ has to stay beside the bond, and one of its own few waters attacks, so its barrier is probably higher than in a bath. "}], "members": [{"member": "water", "ωB97M-V": 66.4, "PBE0-D3(BJ)": 59.6, "r²SCAN-D4": 52.9, "LC-ωPBE-D3(BJ)": 64.6, "ωB97M-V in C-PCM": 71.6}, {"member": "OH⁻", "ωB97M-V": 26.9, "PBE0-D3(BJ)": 27.7, "r²SCAN-D4": 22.2, "LC-ωPBE-D3(BJ)": 34.6, "ωB97M-V in C-PCM": 25.2}, {"member": "H₃O⁺ (hydrolysis)", "PBE0-D3(BJ)": 79.1, "r²SCAN-D4": 70.9, "LC-ωPBE-D3(BJ)": 83.6, "ωB97M-V in C-PCM": 83.6}, {"member": "HF", "ωB97M-V": 44.5, "PBE0-D3(BJ)": 42.7, "r²SCAN-D4": 32.1, "LC-ωPBE-D3(BJ)": 50.9, "ωB97M-V in C-PCM": 55.5}, {"member": "F⁻", "ωB97M-V": 53.3, "PBE0-D3(BJ)": 50.0, "r²SCAN-D4": 41.7, "LC-ωPBE-D3(BJ)": 63.9, "ωB97M-V in C-PCM": 42.2}, {"member": "HF₂⁻", "ωB97M-V": 45.0, "PBE0-D3(BJ)": 41.0, "r²SCAN-D4": 33.5, "LC-ωPBE-D3(BJ)": 45.9, "ωB97M-V in C-PCM": 42.4}, {"member": "H₃PO₄", "ωB97M-V": 68.6, "PBE0-D3(BJ)": 59.9, "r²SCAN-D4": 53.2, "LC-ωPBE-D3(BJ)": 64.7, "ωB97M-V in C-PCM": 72.7}]}, {"quantity": "the free energy of the whole reaction with the neutral reagent, between separate molecules with no explicit water at 25 °C, in kJ/mol", "methods_and_checks": ["Each cluster is a free molecule, whose name gives the bond that breaks after a dash, or as atoms 1 and 2 of its SMILES, and one step's rate isn't a film's etch rate. The functionals' values are def2-TZVPD single points by PySCF 2.15.1, in SMD water unless another continuum is named, on B3LYP-D4's structures, which a learned potential proposed, and with B3LYP-D4's vibrations. Any CCSD(T) is Psi4 1.11's DLPNO, with MP2's correction to the basis limit and ωB97M-V's solvation. The separate reactants are the cluster alone, and the etchant with its waters, each at 1 mol/L but for water, which is pure.", "Against eight measured equilibria, ωB97M-V's net reactions are 28 kJ/mol (109%) too favourable for the four in which HF replaces a borate's OH, and 6 (47%) off on average for the rest.", {"for": ["HF"], "about": "Against the NBS tables (Wagman et al., J. Phys. Chem. Ref. Data 11, Suppl. 2, 1982), ωB97M-V in SMD hydrates a lone HF 14 kJ/mol (43%) too weakly, and a water 4 kJ/mol (16%) too strongly, which by itself makes the side with HF too high."}], "members": [{"member": "water", "ωB97M-V": 0.0, "PBE0-D3(BJ)": 0.2, "r²SCAN-D4": -0.7, "LC-ωPBE-D3(BJ)": 1.8, "CCSD(T)": 1.7, "ωB97M-V in C-PCM": 1.0}, {"member": "HF", "ωB97M-V": -34.1, "PBE0-D3(BJ)": -32.7, "r²SCAN-D4": -37.0, "LC-ωPBE-D3(BJ)": -31.2, "CCSD(T)": -33.4, "ωB97M-V in C-PCM": -30.8}, {"member": "H₃PO₄", "ωB97M-V": 7.5, "PBE0-D3(BJ)": 7.2, "r²SCAN-D4": 7.6, "LC-ωPBE-D3(BJ)": 7.4, "CCSD(T)": 7.5, "ωB97M-V in C-PCM": 6.6}], "agreement": {"margin": 4.0, "all methods": {"on_each_member's_sign": {"agree": 2, "disagree": 0, "too_close_to_tell": 1}, "on_each_pair's_order": {"agree": 3, "disagree": 0}}, "PBE0-D3(BJ) against ωB97M-V": {"on_each_member's_sign": {"agree": 2, "disagree": 0, "too_close_to_tell": 1}, "on_each_pair's_order": {"agree": 3, "disagree": 0}, "mean_difference": 0.433, "mean_absolute_difference_as_percent_of_the_mean_size": 4.6, "mean_absolute_difference_in_changes_between_members_as_percent_of_their_mean_size": 4.1}, "r²SCAN-D4 against ωB97M-V": {"on_each_member's_sign": {"agree": 2, "disagree": 0, "too_close_to_tell": 1}, "on_each_pair's_order": {"agree": 3, "disagree": 0}, "mean_difference": -1.17, "mean_absolute_difference_as_percent_of_the_mean_size": 8.9, "mean_absolute_difference_in_changes_between_members_as_percent_of_their_mean_size": 7.2}, "LC-ωPBE-D3(BJ) against ωB97M-V": {"on_each_member's_sign": {"agree": 2, "disagree": 0, "too_close_to_tell": 1}, "on_each_pair's_order": {"agree": 3, "disagree": 0}, "mean_difference": 1.53, "mean_absolute_difference_as_percent_of_the_mean_size": 11.5, "mean_absolute_difference_in_changes_between_members_as_percent_of_their_mean_size": 7.2}, "CCSD(T) against ωB97M-V": {"on_each_member's_sign": {"agree": 2, "disagree": 0, "too_close_to_tell": 1}, "on_each_pair's_order": {"agree": 3, "disagree": 0}, "mean_difference": 0.8, "mean_absolute_difference_as_percent_of_the_mean_size": 5.8, "mean_absolute_difference_in_changes_between_members_as_percent_of_their_mean_size": 4.1}, "ωB97M-V in C-PCM against ωB97M-V": {"on_each_member's_sign": {"agree": 2, "disagree": 0, "too_close_to_tell": 1}, "on_each_pair's_order": {"agree": 3, "disagree": 0}, "mean_difference": 1.13, "mean_absolute_difference_as_percent_of_the_mean_size": 12.5, "mean_absolute_difference_in_changes_between_members_as_percent_of_their_mean_size": 10.1}}}]}